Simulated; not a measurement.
{"formula": "ScIn3S6", "space_group": "R3", "property": "Bader charges", "method": {"name": "r²SCAN, with Bader's analysis of the density", "program": "our DFT code", "known_error": "In our tests on over 100 crystals, our DFT code's and VASP's mean charges of an element differed by 0.01 e in the median, and by about 0.3 e at most, in perchlorates, where our DFT code's match a calculation with all the electrons."}, "notes": ["A Bader charge is not an oxidation state: in a salt it's usually smaller, and in an alloy it also counts how the atoms share the space.", "Our own script averages the atoms' charges, and gives any maximum of the density on a bond between two like atoms of a non-metal or metalloid to those atoms.", "The remaining notes are on the crystal's structure and ground state.", "The gap in r²SCAN is typically 20 to 30% too narrow, by our tests."], "values": {"mean_charges_e": {"Sc": 1.9, "In": 1.47, "S": -1.05}, "mean_basin_volumes_Å3": {"Sc": 10.3, "In": 15.6, "S": 27.2}}, "structure": {"cell": {"a": 6.57, "c": 17.694}, "sites": [["Sc", "3a", 0, 0, 0], ["In", "3a", 0, 0, 0.2049], ["In", "3a", 0, 0, 0.4971], ["In", "3a", 0, 0, 0.7025], ["S", "9b", 0.0022, 0.701, 0.0978], ["S", "9b", 0.0077, 0.3085, 0.5984]], "relaxed_in": "r²SCAN", "starting_structure": "a calculated one from the Alexandria database"}, "ground_state": {"method": "r²SCAN", "program": "our DFT code", "energy_above_hull_meV_per_atom": 38, "magnetic_order": "none"}, "run_times": {"this_property": ["Our DFT code, r²SCAN single point with Bader charges (10 atoms, 6×6×6 k-mesh): 18 s on 4 vCPUs (AMD EPYC)."]}}